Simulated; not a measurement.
{"formula": "PtAu2In2Bi2", "space_group": "C2/m", "property": "orbital make-up of the electronic states", "method": {"name": "r²SCAN+rVV10, with Löwdin's projections of the states", "program": "our DFT code", "known_error": "In our tests on 61 crystals, our DFT code and VASP agreed within 0.05 eV on a centre and 1 point on a share nine times in ten, but another choice of orbitals often changes a share by 10 to 60% of itself, and typically moves a centre by 0.1 eV, or by 0.3 for an early metal's d and 0.7 for a metal's p."}, "notes": ["Our DFT code projects the states on free atoms' orbitals, made orthogonal by Löwdin's method, and our own script averages over energy, so counts and shares are approximate.", "A shell's centre is the mean energy of the middle 80% of its filled states, over all its element's atoms, and its marks are the means around their 10% and 90% points. Its count includes its share of the bonds, so a formally empty shell has one too.", "Energies are from the Fermi level, and states are counted down to −12 eV, or −17 for In 5s, In 5p, Bi 6s and Bi 6p. A shell may have gaps between its marks, so its centre is a mean and needn't be a level. Weight in a distant band can pull a mark far out, and the centre too.", "Densities of states are of both spins, and are converged to about 5%, except beside narrow peaks and in dips. Those at the Fermi level are averaged over about 0.1 eV, so beside a steep edge they take in its tail.", "The rest of the states lies in shells that aren't named, such as most elements' outer s, or in no orbital, as between the atoms. Most metals' empty p shells aren't projected on, so their neighbours' counts and shares take in part of that weight."], "structure": {"cell": {"a": 13.316, "b": 4.298, "c": 6.861, "beta": 120.94}, "sites": [["Pt", "2a", 0, 0, 0], ["Au", "4i", 0.2493, 0, 0.2563], ["In", "4i", 0.386, 0, 0.7235], ["Bi", "4i", 0.1109, 0, 0.7496]], "relaxed_in": "r²SCAN+rVV10", "starting_structure": "a calculated one from the Alexandria database"}, "values": {"filled_shells": {"Pt 5d": {"electrons_per_atom": 9.0, "centre_eV": -3.54, "lower_mark_eV": -5.5, "upper_mark_eV": -2.0}, "Au 5d": {"electrons_per_atom": 9.6, "centre_eV": -4.96, "lower_mark_eV": -5.9, "upper_mark_eV": -3.5}, "In 5s": {"electrons_per_atom": 1.4, "centre_eV": -5.43, "lower_mark_eV": -7.9, "upper_mark_eV": -1.2}, "In 5p": {"electrons_per_atom": 1.9, "centre_eV": -3.66, "lower_mark_eV": null, "upper_mark_eV": -0.6}, "Bi 6s": {"electrons_per_atom": 1.8, "centre_eV": -11.01, "lower_mark_eV": -12.4, "upper_mark_eV": -4.4}, "Bi 6p": {"electrons_per_atom": 3.2, "centre_eV": -3.16, "lower_mark_eV": -6.4, "upper_mark_eV": -0.7}}, "states_at_the_fermi_level_per_eV_per_atom": 0.31, "mean_states_per_eV_per_atom_in_ranges_from_the_fermi_level": {"−1.5 to 0 eV": 0.42, "−0.3 to 0 eV": 0.32, "0 to 0.3 eV": 0.33, "0 to 1.5 eV": 0.37}, "shares_at_the_fermi_level_percent": {"Bi 6p": 36, "In 5p": 26, "In 5s": 10, "Pt 5d": 8, "Au 5d": 7, "Bi 6s": 3, "the rest": 9}, "states_at_the_fermi_level_per_eV_per_atom_of_its_element": {"Pt 5d": 0.18, "Au 5d": 0.079, "In 5s": 0.11, "In 5p": 0.29, "Bi 6s": 0.036, "Bi 6p": 0.39}}, "ground_state": {"method": "r²SCAN+rVV10", "program": "our DFT code", "energy_above_hull_meV_per_atom": 38, "magnetic_order": "none"}, "notes_on_the_results": {"notes": ["Part of In 5p lies far down, among the s bands, which pull its lower mark down to −8.5 eV, so that isn't given as a value.", "Within 1.5 eV of the Fermi level the density of states, per eV and atom and averaged over about 0.1 eV, is highest (0.52) at −1.30 eV. Within 1.5 eV of the Fermi level it is lowest (0.31) at the Fermi level.", "These states are calculated without spin–orbit coupling, which would split Au 5d, Bi 6p, In 5p and Pt 5d.", "The remaining notes are on the crystal's structure and ground state.", "The crystal's relaxation began in space group P-1 with 7 atoms in the primitive cell, and ended within 0.03 Å of the higher symmetry of space group C2/m."]}, "run_times": {"this_property": ["Our DFT code, r²SCAN+rVV10 single point with density of states (7 atoms, 324 k-points, 2,112-point k-mesh for the density of states): 90 s on 16 vCPUs (AMD EPYC)."]}}